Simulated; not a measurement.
{"formula": "ZrFePt2", "space_group": "I4/mmm", "property": "optical response and colour of a metal", "method": {"name": "r²SCAN", "program": "dft", "known_error": "In our tests on 21 metals, its reflectance near 633 nm missed the measured one by 4 percentage points in the median, but by 19 to 28 in copper, TiN and AuAl₂, and in an earlier test by 38 in VN."}, "notes": ["The spectrum is that of independent particles, without local fields or spin–orbit coupling. The free electrons' damping isn't calculated, but taken as 0.1 eV. The transitions between bands are smeared by 0.1 eV, and their lifetimes, which would smooth peaks and dips, are left out.", "A reflectance is a flat surface's at normal incidence, and the colour is that of its mirror reflection in daylight. They and ε are means over polarisations. The film is free-standing and has that mean ε, and the sunlight is AM1.5G. The sphere is far smaller than the wavelength, and a value for a range is a mean over photon energy.", "These are the figures of the magnetic order that is given, and can change much with that order. The plasma energy and colour can be far off if the moments are false.", "The lowest plasmon is taken as the first energy at which ε₁ rises through zero with an ε₂ under 2, or under 5 if that zero is sharp. The strongest peak of energy loss can lie far higher. Over 8 eV ε₁ often grazes zero, so the plasmon can be many eV wide, and another zero could have counted. Its energy hasn't been tested against measurement.", "The remaining notes are on the crystal's structure and ground state.", "r²SCAN puts the magnetic metals Cr, Fe and Co too low in energy beside many of their compounds, so one that has been made can seem unstable, most of all where that element is among its competing phases.", "r²SCAN can give a metal moments that are too large, or that the real one lacks, and can choose the wrong order."], "structure": {"cell": {"a": 3.992, "c": 7.958}, "sites": [["Zr", "2a", 0, 0, 0], ["Fe", "2b", 0, 0, 0.5], ["Pt", "4d", 0, 0.5, 0.25]], "relaxed_in": "r²SCAN", "starting_structure": "a calculated one from the Alexandria database"}, "values": {"unscreened_plasma_energy_of_free_electrons_eV": 4.91, "least_unscreened_plasma_energy_over_polarisations_eV": 4.54, "polarisation_of_plasmon_and_onset": "along c", "lowest_plasmon_eV": 13.34, "interband_onset_eV": null, "reflectance_percent": {"450 nm": 54, "550 nm": 54, "633 nm": 57, "650 nm": 57}, "permittivity_at_633_nm": {"ε1": 5.5, "ε2": 29}, "interband_ε2": {"0.5 eV": 7.5, "0.75 eV": 13, "1 eV": 17, "1.25 eV": 19, "1.5 eV": 28, "2 eV": 28, "3 eV": 16, "5 eV": 10}, "colour_CIELAB": {"L*": 79, "a*": 2, "b*": 1, "C*": 2}, "sunlight_absorbed_by_an_opaque_piece_percent": 45, "daylight_through_a_10_nm_film_percent": 18, "width_of_hyperbolic_range_eV": 0.0, "absorption_of_a_small_sphere_in_water_um2_per_um3": {"400 to 700 nm": 11, "700 to 1350 nm": 4.3}, "mean_interband_ε2_from_800_to_2500_nm": 17}, "ground_state": {"method": "r²SCAN", "program": "dft", "energy_above_hull_meV_per_atom": 73, "magnetic_order": "ferromagnetic"}, "notes_on_the_results": {"notes": ["The free electrons' plasma energy is 4.91 eV (4.5 across c and 5.6 along c). The plasmon is given for light polarised along c, where the crystal conducts best. That polarisation's ε₁ first rises through zero at 1.08 eV, but with an ε₂ of 9.6 that is too damped to count as a plasmon. The lowest zero that is sharp, or has little loss, is the plasmon at 13.34 eV.", "Up to 8 eV, the mean ε₂ of the transitions between bands has a local peak of 31 at 1.7 eV. For light polarised along c, the ε₂ of the transitions between bands is already over 1 at 0.3 eV, the lowest energy that is looked at, so no onset is given. A clear window, in which it stays under 1 just above the plasmon, is looked for only where the plasmon lies under 5 eV.", "At 633 nm, depending on the polarisation, it reflects 59% across c and 52% along c, a contrast of 7 points.", "Between 0.5 and 5 eV, a small sphere of it in water absorbs with its most prominent peak at 1.03 eV, where its cross-section for each volume is 5.9 μm² per μm³ and ε is −3.2 + 9.2i for the polarisation that absorbs most. By 5 eV that cross-section has risen further, to 53. The sphere's plasmon needs ε₁ near −3.5 and a small ε₂.", "From 2.60 eV to 4.47 eV, ε₁ is negative for one polarisation and positive for another, and that is the widest of several such stretches. But to count as hyperbolic it has to be larger in size than ε₂ in both, and no such range is 0.05 eV wide. Within that stretch it comes nearest at 3.92 eV, where ε is −4.0 + 15i across c and 4.6 + 15i along c."]}, "run_times": {"this_property": ["r²SCAN single point with independent-particle optics (4 atoms, 3,456 k-points, 74 bands, k·p interpolation between the k-points, spin-polarised): 3.3 min on 4 vCPUs (Intel Xeon)."]}}